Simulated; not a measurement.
{"formula": "TlMoCl6", "space_group": "R-3m", "property": "band gap", "method": {"name": "HSE06, without phonons or spin–orbit coupling", "program": "dft", "known_error": "In our one test on a magnet of a 4d or 5d metal HSE06's gap was about 2 eV wider than the measured one, and in 44 magnetic insulators of 3d metals it missed by 0.7 eV on average."}, "notes": ["The least direct gap is taken within one spin.", "Spin–orbit coupling, which is left out, may narrow this gap.", "In our tests on 202 insulators with thallium, it took 0.15 eV off the gap in the median, and up to 1.0.", "HSE06's band edges were sought on its k-mesh, at points where the ground state's bands lie at or near their edges, and where its own levels pointed to a narrower gap. So a place that symmetry doesn't fix is usually taken from those bands, and is only rough.", "An atomic sphere holds only a third to three quarters of a 4d or 5d ion's spin.", "Coordinates of k are in the reciprocal axes of the conventional cell.", "The remaining notes are on the crystal's structure and ground state.", "r²SCAN+U+rVV10 can choose the wrong magnetic order, or give one to a crystal that really has none."], "caution": "The crystal's structure or ground state is in some doubt; see the notes after the results.", "values": {"band_gap_eV": 1.04, "gap_type": "indirect", "valence_top_at": "near k = (0, 0, 0.92)", "conduction_bottom_at": "zone-boundary point k = (0.5, 0, 0.5)", "least_direct_gap_eV": 1.17, "least_direct_gap_at": "near k = (0.01, 0.18, 0.84)", "band_gap_with_spin_orbit_eV": null, "sizes_of_the_largest_moments_within_atomic_spheres_μB": {"Mo": 0.69}}, "structure": {"cell": {"a": 9.298, "c": 8.413}, "sites": [["Tl", "3a", 0, 0, 0], ["Mo", "3b", 0, 0, 0.5], ["Cl", "18h", 0.1184, 0.8816, 0.6605]], "relaxed_in": "r²SCAN+U+rVV10 (U = 2.7 eV on Mo)", "starting_structure": "a calculated one, made by putting other elements into a structure from the Materials Project or the Crystallography Open Database and relaxing it with the learned potential PET-OMat"}, "ground_state": {"method": "r²SCAN+U+rVV10", "program": "dft", "energy_above_hull_meV_per_atom": 113, "band_gap_eV": 0.65, "band_gap_with_spin_orbit_eV": 0.63, "magnetic_order": "ferromagnetic", "kind_of_order_is_decided_in_this_method": false}, "notes_on_the_results": {"notes": ["Both edges belong to the majority spin.", "HSE06 with spin–orbit coupling isn't set up here for magnets. The change that the coupling makes in r²SCAN+U+rVV10 would leave a gap of 1.03 eV, but what it does to this partly filled shell there needn't hold in HSE06.", "The remaining notes are on the crystal's structure and ground state.", "The crystal's strongest bonds, judged by their lengths, formed chains before its relaxation, and now form a three-dimensional network.", "The crystal lies 113 meV per atom above another structure of this formula, one from our own calculations in space group R3.", "The magnetic order is undecided, since the lowest states are too close to rank with confidence.", "The gap depends on the order: in r²SCAN+U+rVV10 and on the same k-points, another state, with opposed spins and no net moment, has a gap that is 0.21 eV wider.", "The gap in r²SCAN+U+rVV10 may be too narrow, but a U on Mo or W can also open a gap in a crystal that is really a metal."]}, "run_times": {"this_property": ["HSE06 single point with band energies, 2 runs (8 atoms, 54 k-points, bands at 6 k-points, spin-polarised): 50 to 55 s each on 16 vCPUs (Intel Xeon).", "PBEsol+U single point, 2 runs (8 atoms, 3×3×3 k-mesh, spin-polarised): 6 to 7 s each on 4 vCPUs (Intel Xeon).", "PBEsol+U search for the lowest filling of the orbitals (8 atoms, 3×3×3 k-mesh, spin-polarised, light settings): 46 s on 4 vCPUs (Intel Xeon).", "Together these used 32 vCPU-minutes."]}}